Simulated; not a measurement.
{"series": "Loss of NMe2 from Sn(NMe2)ₙ(OiPr)₄₋ₙ as a radical, in the gas", "what_changes": "the number of NMe2 ligands, n", "about": "These values are gathered from the members' own records, and the series may have further members that aren't given here. A pair of members is compared in the methods that have both. The methods disagree on it if two put it in opposite orders, each by more than any stated margin, and it's otherwise too close to tell if one is within that margin. Signs are counted likewise. A percentage is null where the mean size is within the margin. Agreement between methods doesn't show that they're right.", "quantities": [{"quantity": "the reaction's enthalpy at 298 K, in kJ/mol", "methods_and_checks": ["Single points, in Gaussian bases, on PBE0-D3(BJ) structures, with shared vibrational and spin–orbit terms. CCSD(T) is in a triple-zeta basis, with MP2's correction to quadruple zeta. A member may never have been made. The check that follows covers only the members that are marked as within it. On 36 measured main-group bond enthalpies (nearly all to H, halogens or alkyls, and none of them to Ga or In), ωB97M-V is off by a mean of 10 kJ/mol (3.1%), and passes the marks that were set beforehand."], "members": [{"member": "Sn(NMe2)(OiPr)3", "ωB97M-V": 248.1, "PBE0-D3(BJ)": 229.9, "r²SCAN-D4": 209.0, "ωB97M(2)": 256.6}, {"member": "Sn(NMe2)2(OiPr)2", "ωB97M-V": 246.0, "PBE0-D3(BJ)": 218.8, "r²SCAN-D4": 190.5, "ωB97M(2)": 252.1}, {"member": "Sn(NMe2)3(OiPr)", "ωB97M-V": 241.4, "PBE0-D3(BJ)": 216.0, "r²SCAN-D4": 185.7, "ωB97M(2)": 246.8, "CCSD(T)": 245.9}, {"member": "Sn(NMe2)4", "ωB97M-V": 238.3, "PBE0-D3(BJ)": 210.8, "r²SCAN-D4": 179.6, "ωB97M(2)": 243.9, "CCSD(T)": 243.3}], "agreement": {"margin": 4.0, "all methods": {"on_each_member's_sign": {"agree": 4, "disagree": 0}, "on_each_pair's_order": {"agree": 3, "disagree": 0, "too_close_to_tell": 3}}, "PBE0-D3(BJ) against ωB97M-V": {"on_each_member's_sign": {"agree": 4, "disagree": 0}, "on_each_pair's_order": {"agree": 3, "disagree": 0, "too_close_to_tell": 3}, "mean_difference": -24.6, "mean_absolute_difference_as_percent_of_the_mean_size": 10.1, "mean_absolute_difference_in_changes_between_members_as_percent_of_their_mean_size": 87.4}, "r²SCAN-D4 against ωB97M-V": {"on_each_member's_sign": {"agree": 4, "disagree": 0}, "on_each_pair's_order": {"agree": 4, "disagree": 0, "too_close_to_tell": 2}, "mean_difference": -52.3, "mean_absolute_difference_as_percent_of_the_mean_size": 21.5, "mean_absolute_difference_in_changes_between_members_as_percent_of_their_mean_size": 173.5}, "ωB97M(2) against ωB97M-V": {"on_each_member's_sign": {"agree": 4, "disagree": 0}, "on_each_pair's_order": {"agree": 4, "disagree": 0, "too_close_to_tell": 2}, "mean_difference": 6.4, "mean_absolute_difference_as_percent_of_the_mean_size": 2.6, "mean_absolute_difference_in_changes_between_members_as_percent_of_their_mean_size": 28.8}, "CCSD(T) against ωB97M-V": {"on_each_member's_sign": {"agree": 2, "disagree": 0}, "on_each_pair's_order": {"agree": 0, "disagree": 0, "too_close_to_tell": 1}, "mean_difference": 4.75, "mean_absolute_difference_as_percent_of_the_mean_size": 2.0, "mean_absolute_difference_in_changes_between_members_as_percent_of_their_mean_size": null}}}, {"quantity": "the length of the bond that breaks, in Å", "methods_and_checks": ["Relaxed in PBE0-D3(BJ), in the DFT code. On 33 measured gas-phase bond lengths, PBE0-D3(BJ) is off by a mean of 0.009 Å (0.5%), and passes the marks that were set beforehand."], "members": [{"member": "Sn(NMe2)(OiPr)3", "PBE0-D3(BJ)": 2.0}, {"member": "Sn(NMe2)2(OiPr)2", "PBE0-D3(BJ)": 2.002}, {"member": "Sn(NMe2)3(OiPr)", "PBE0-D3(BJ)": 2.019}, {"member": "Sn(NMe2)4", "PBE0-D3(BJ)": 2.023}]}]}